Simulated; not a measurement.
{"formula": "ZrCoSn", "space_group": "P-62m", "property": "orbital make-up of the electronic states", "method": {"name": "r²SCAN, with Löwdin's projections of the states", "program": "our DFT code", "known_error": "In our tests on 61 crystals, our DFT code and VASP agreed within 0.05 eV on a centre and 1 point on a share nine times in ten, but another choice of orbitals often changes a share by 10 to 60% of itself, and typically moves a centre by 0.1 eV, or by 0.3 for an early metal's d and 0.7 for a metal's p."}, "notes": ["Our DFT code projects the states on free atoms' orbitals, made orthogonal by Löwdin's method, and our own script averages over energy, so counts and shares are approximate.", "A shell's centre is the mean energy of the middle 80% of its filled states, over all its element's atoms, and its marks are the means around their 10% and 90% points. Its count includes its share of the bonds, so a formally empty shell has one too.", "Energies are from the Fermi level, and states are counted down to −12 eV, or −17 for Zr 4d, Sn 5s and Sn 5p. A shell may have gaps between its marks, so its centre is a mean and needn't be a level. Weight in a distant band can pull a mark far out, and the centre too.", "Densities of states are of both spins, and are converged to about 5%, except beside narrow peaks and in dips. Those at the Fermi level are averaged over about 0.1 eV, so beside a steep edge they take in its tail.", "The rest of the states lies in shells that aren't named, such as most elements' outer s, or in no orbital, as between the atoms. Most metals' empty p shells aren't projected on, so their neighbours' counts and shares take in part of that weight.", "These states are calculated without spin–orbit coupling, which would split Sn 5p.", "The remaining notes are on the crystal's structure and ground state.", "r²SCAN puts the magnetic metals Cr, Fe and Co too low in energy beside many of their compounds, so one that has been made can seem unstable, most of all where that element is among its competing phases.", "r²SCAN can give a metal moments that are too large, or that the real one lacks, and can choose the wrong order."], "values": {"filled_shells": {"Zr 4d": {"electrons_per_atom": 3.2, "centre_eV": -2.35, "lower_mark_eV": -5.7, "upper_mark_eV": -0.6}, "Co 3d": {"electrons_per_atom": 7.9, "centre_eV": -2.01, "lower_mark_eV": -3.4, "upper_mark_eV": -0.9}, "Sn 5s": {"electrons_per_atom": 1.3, "centre_eV": -8.36, "lower_mark_eV": -10.2, "upper_mark_eV": -4.7}, "Sn 5p": {"electrons_per_atom": 3.0, "centre_eV": -3.46, "lower_mark_eV": -6.2, "upper_mark_eV": -1.0}}, "states_at_the_fermi_level_per_eV_per_atom": 0.22, "mean_states_per_eV_per_atom_in_ranges_from_the_fermi_level": {"−1.5 to 0 eV": 0.92, "−0.3 to 0 eV": 0.26, "0 to 0.3 eV": 0.18, "0 to 1.5 eV": 0.72}, "shares_at_the_fermi_level_percent": {"Zr 4d": 46, "Co 3d": 29, "Sn 5p": 17, "Sn 5s": 1, "the rest": 7}, "states_at_the_fermi_level_per_eV_per_atom_of_its_element": {"Zr 4d": 0.3, "Co 3d": 0.18, "Sn 5s": 0.006, "Sn 5p": 0.11}}, "structure": {"cell": {"a": 7.137, "c": 3.598}, "sites": [["Zr", "3f", 0.3945, 0, 0], ["Co", "1a", 0, 0, 0], ["Co", "2d", "1/3", "2/3", 0.5], ["Sn", "3g", 0.736, 0, 0.5]], "relaxed_in": "r²SCAN", "starting_structure": "a guess, made by putting other elements into another crystal's structure, and relaxing or resizing it with learned potentials"}, "ground_state": {"method": "r²SCAN", "program": "our DFT code", "energy_above_hull_meV_per_atom": 20, "magnetic_order": "antiferromagnetic"}, "notes_on_the_results": {"notes": ["Within 1.5 eV of the Fermi level the density of states, per eV and atom and averaged over about 0.1 eV, is highest (2.31) at the lower end of that range. Within 1.5 eV of the Fermi level it is lowest (0.17) at +0.25 eV.", "The remaining notes are on the crystal's structure and ground state.", "The crystal's relaxation began in space group P-62c with 18 atoms in the primitive cell, and ended within 0.03 Å of the higher symmetry of space group P-62m."]}, "run_times": {"this_property": ["Our DFT code, r²SCAN single point with density of states (18 atoms, 180 k-points, 1,089-point k-mesh for the density of states, spin-polarised): 4.3 min on 16 vCPUs (Intel Xeon)."]}}